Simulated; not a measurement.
{"formula": "Cs2Hg3Ge2S8", "space_group": "P-1", "property": "orbital make-up of the electronic states", "method": {"name": "r²SCAN+rVV10, with Löwdin's projections of the states", "program": "our DFT code", "known_error": "In our tests on 61 crystals, our DFT code and VASP agreed within 0.05 eV on a centre and 1 point on a share nine times in ten, but another choice of orbitals often changes a share by 10 to 60% of itself, and typically moves a centre by 0.1 eV, or by 0.3 for an early metal's d and 0.7 for a metal's p."}, "notes": ["Our DFT code projects the states on free atoms' orbitals, made orthogonal by Löwdin's method, and our own script averages over energy, so counts and shares are approximate.", "A shell's centre is the mean energy of the middle 80% of its filled states, over all its element's atoms, and its marks are the means around their 10% and 90% points. Its count includes its share of the bonds, so a formally empty shell has one too.", "Energies are from the valence-band top, and states are counted down to −17 eV. A shell may have gaps between its marks, so its centre is a mean and needn't be a level. Weight in a distant band can pull a mark far out, and the centre too.", "The shares of the highest filled and the lowest empty state are means over any states that are degenerate with them. Those within 0.3 eV can differ, since a flatter band nearby can outweigh that state.", "The empty d shell of Cs isn't projected on, so the other atoms' shares take in part of that weight.", "These states are calculated without spin–orbit coupling, which would split Cs 5p and Hg 5d.", "The remaining notes are on the crystal's structure and ground state.", "The gap in r²SCAN+rVV10 is typically 20 to 30% too narrow, by our tests."], "caution": "Some of these results are doubtful; see the notes after them.", "structure": {"cell": {"a": 6.601, "b": 7.812, "c": 9.03, "alpha": 107.9, "beta": 91.8, "gamma": 108.33}, "sites": [["Cs", "2i", 0.3938, 0.5414, 0.7546], ["Hg", "1a", 0, 0, 0], ["Hg", "2i", 0.1929, 0.9265, 0.6171], ["Ge", "2i", 0.2335, 0.8355, 0.2357], ["S", "2i", -0.0007, 0.7037, 0.0122], ["S", "2i", 0.1663, 0.647, 0.3815], ["S", "2i", 0.2159, 0.1187, 0.3722], ["S", "2i", 0.4487, 0.1372, 0.8488]], "relaxed_in": "r²SCAN+rVV10", "starting_structure": "a calculated one from the Materials Cloud three-dimensional crystals database, as copied in the data set Massive Atomic Diversity"}, "values": {"filled_shells": {"Cs 5p": {"electrons_per_atom": 6.0, "centre_eV": -7.37, "lower_mark_eV": -7.5, "upper_mark_eV": -7.0}, "Hg 5d": {"electrons_per_atom": 9.9, "centre_eV": -6.22, "lower_mark_eV": -7.0, "upper_mark_eV": -5.0}, "Ge 4s": {"electrons_per_atom": 1.2, "centre_eV": -9.84, "lower_mark_eV": -13.9, "upper_mark_eV": -5.7}, "Ge 4p": {"electrons_per_atom": 2.2, "centre_eV": null, "lower_mark_eV": null, "upper_mark_eV": -2.5}, "S 3p": {"electrons_per_atom": 4.8, "centre_eV": -1.91, "lower_mark_eV": -5.5, "upper_mark_eV": -0.4}}, "shares_within_0.3_eV_of_the_valence_band_top_percent": {"S 3p": 92, "Hg 5d": 5, "the rest": 3}, "shares_within_0.3_eV_of_the_conduction_band_bottom_percent": {"S 3p": 32, "Ge 4s": 4, "Hg 5d": 3, "Ge 4p": 3, "the rest": 57}, "shares_of_the_highest_filled_state_percent": {"S 3p": 94, "Hg 5d": 4, "the rest": 2}, "shares_of_the_lowest_empty_state_percent": {"S 3p": 28, "Hg 5d": 4, "Ge 4s": 4, "Ge 4p": 2, "the rest": 62}}, "ground_state": {"method": "r²SCAN+rVV10", "program": "our DFT code", "energy_above_hull_meV_per_atom": 0, "magnetic_order": "none"}, "notes_on_the_results": {"notes": ["Part of Ge 4p lies far down, among the s bands, which pull its lower mark down to −12.4 eV, and can pull its centre too, which comes out at −6.20 eV, so neither is given as a value.", "The highest energy at which Cs 5p holds most of the states is −7.24 eV, with no empty range between that and the next filled states.", "The rest of the states lies in shells that aren't named, such as most elements' outer s, or in no orbital, as between the atoms. At the conduction-band bottom it is so large that the named shells are a poor description. Most metals' empty p shells aren't projected on, so their neighbours' counts and shares take in part of that weight."]}, "run_times": {"this_property": ["Our DFT code, r²SCAN+rVV10 single point with density of states (15 atoms, 48 k-points, 504-point k-mesh for the density of states): 53 s on 16 vCPUs (AMD EPYC)."]}}